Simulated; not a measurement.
{"formula": "C11H7O3Re", "space_group": "P-1", "property": "orbital make-up of the electronic states", "method": {"name": "r²SCAN+rVV10, with Löwdin's projections of the states", "program": "our DFT code", "known_error": "In our tests on 61 crystals, our DFT code and VASP agreed within 0.05 eV on a centre and 1 point on a share nine times in ten, but another choice of orbitals often changes a share by 10 to 60% of itself, and typically moves a centre by 0.1 eV, or by 0.3 for an early metal's d and 0.7 for a metal's p."}, "notes": ["Our DFT code projects the states on free atoms' orbitals, made orthogonal by Löwdin's method, and our own script averages over energy, so counts and shares are approximate.", "A shell's centre is the mean energy of the middle 80% of its filled states, over all its element's atoms, and its marks are the means around their 10% and 90% points. Its count includes its share of the bonds, so a formally empty shell has one too.", "What a shell has below the lowest energy that is counted, as in the 2s bands of N, O and F, is left out, so its count can be short.", "Energies are from the valence-band top, and states are counted down to −12 eV. A shell may have gaps between its marks, so its centre is a mean and needn't be a level. Weight in a distant band can pull a mark far out, and the centre too.", "The shares of the highest filled and the lowest empty state are means over any states that are degenerate with them. Those within 0.3 eV can differ, since a flatter band nearby can outweigh that state.", "The rest of the states lies in shells that aren't named, such as most elements' outer s, or in no orbital, as between the atoms. Most metals' empty p shells aren't projected on, so their neighbours' counts and shares take in part of that weight.", "These states are calculated without spin–orbit coupling, which would split Re 5d.", "The remaining notes are on the crystal's structure and ground state.", "In a crystal of molecules, the gap in r²SCAN+rVV10 was typically 35 to 45% narrower than by G₀W₀ in our tests."], "structure": {"cell": {"a": 5.925, "b": 6.709, "c": 12.214, "alpha": 94.84, "beta": 90.42, "gamma": 100.72}, "sites": [["Re", "2i", 0.1657, 0.4628, 0.2885], ["H", "2i", 0.0949, 0.8145, 0.959], ["H", "2i", 0.099, 0.7341, 0.4877], ["H", "2i", 0.1908, 0.4534, 0.9358], ["H", "2i", 0.2513, 0.2123, 0.8999], ["H", "2i", 0.2705, 0.3927, 0.6466], ["H", "2i", 0.4513, 0.9157, 0.0925], ["H", "2i", 0.4622, 0.8769, 0.3664], ["C", "2i", 0.0264, 0.3016, 0.7816], ["C", "2i", 0.0671, 0.7746, 0.7322], ["C", "2i", 0.0992, 0.3319, 0.6721], ["C", "2i", 0.116, 0.3027, 0.8967], ["C", "2i", 0.0958, 0.7936, 0.046], ["C", "2i", 0.0969, 0.7369, 0.3993], ["C", "2i", 0.2116, 0.7907, 0.2237], ["C", "2i", 0.281, 0.8438, 0.114], ["C", "2i", 0.2923, 0.8104, 0.3347], ["C", "2i", 0.3276, 0.3401, 0.3914], ["C", "2i", 0.3453, 0.3653, 0.1743], ["O", "2i", 0.2213, 0.9098, 0.7444], ["O", "2i", 0.4286, 0.2696, 0.4549], ["O", "2i", 0.4569, 0.3167, 0.1031]], "relaxed_in": "r²SCAN+rVV10", "starting_structure": "a measured one from the Crystallography Open Database"}, "values": {"filled_shells": {"Re 5d": {"electrons_per_atom": 5.7, "centre_eV": -2.17, "lower_mark_eV": -7.0, "upper_mark_eV": -0.2}, "H 1s": {"electrons_per_atom": 0.6, "centre_eV": -5.83, "lower_mark_eV": -9.1, "upper_mark_eV": -3.2}, "C 2p": {"electrons_per_atom": 2.6, "centre_eV": -4.74, "lower_mark_eV": -8.3, "upper_mark_eV": -1.1}, "O 2p": {"electrons_per_atom": 4.5, "centre_eV": -5.62, "lower_mark_eV": -8.4, "upper_mark_eV": -2.1}}, "shares_within_0.3_eV_of_the_valence_band_top_percent": {"C 2p": 42, "Re 5d": 35, "O 2p": 17, "H 1s": 1, "the rest": 5}, "shares_within_0.3_eV_of_the_conduction_band_bottom_percent": {"C 2p": 67, "O 2p": 12, "Re 5d": 8, "H 1s": 4, "the rest": 9}, "shares_of_the_highest_filled_state_percent": {"C 2p": 65, "Re 5d": 19, "O 2p": 10, "the rest": 6}, "shares_of_the_lowest_empty_state_percent": {"C 2p": 78, "H 1s": 8, "Re 5d": 5, "O 2p": 2, "the rest": 8}}, "ground_state": {"method": "r²SCAN+rVV10", "program": "our DFT code", "energy_above_hull_meV_per_atom": 266, "magnetic_order": "none"}, "notes_on_the_results": {"notes": ["The remaining notes are on the crystal's structure and ground state.", "Its volume ends 6% smaller than in the measured structure from which it began. The calculation leaves out thermal and zero-point expansion."]}, "run_times": {"this_property": ["Our DFT code, r²SCAN+rVV10 single point with density of states (44 atoms, 60 k-points, 450-point k-mesh for the density of states): 96 s on 16 vCPUs (AMD EPYC)."]}}